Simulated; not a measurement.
{"formula": "RbFeF3", "space_group": "Cmmm", "property": "electric field gradients and quadrupole couplings", "method": {"name": "r²SCAN+U (U = 2.5 eV on Fe)", "program": "dft", "known_error": "In our tests on 74 crystals, none a known magnet or with a U, 83 quadrupole couplings lay typically 10% from the measured ones, but small ones can be far off, and in four salts with nearly degenerate d orbitals Fe's Mössbauer splittings were mostly 1.6 to 3 times too large."}, "notes": ["The gradients are for atoms at rest. Vzz is the tensor's principal value of largest size. A coupling is the size of eQVzz/h, for the isotope's tabulated quadrupole moment Q (Stone, IAEA, INDC(NDS)-0833, 2021). A site's number counts its element's sites in the structure's order.", "The gradients are those of the magnetic state, whose order, uneven filling of the orbitals or slight distortion can give a site a gradient or an asymmetry that the structure's symmetry forbids. Where it makes a site's atoms differ, the largest is given. An NQR line leaves out the hyperfine field of that order, which would split it.", "The remaining notes are on the crystal's structure and ground state.", "In our tests on five chlorides and bromides, the gap in r²SCAN with a U was up to 1.5 eV too narrow. We have tested no fluoride, whose gap may be several eV too narrow.", "r²SCAN+U can choose the wrong magnetic order, or give one to a crystal that really has none.", "With a U, an order of the d orbitals can distort a crystal far more than it really does."], "caution": "The crystal's structure or ground state is in some doubt; see the notes after the results.", "structure": {"cell": {"a": 5.769, "b": 5.952, "c": 4.228}, "sites": [["Rb", "2a", 0, 0, 0], ["Fe", "2c", 0.5, 0, 0.5], ["F", "2b", 0.5, 0, 0], ["F", "4f", 0.25, 0.25, 0.5]], "relaxed_in": "r²SCAN+U (U = 2.5 eV on Fe)", "starting_structure": "a calculated one from the Materials Project"}, "values": {"sites": {"Rb": {"Vzz_1e21_V_per_m2": -1.19, "asymmetry": 0.02, "Vzz_axis": "along a (towards a neighbouring F)", "isotope": "87Rb", "quadrupole_coupling_size_MHz": 3.83, "highest_NQR_line_MHz": 1.91}, "Fe": {"Vzz_1e21_V_per_m2": 20.9, "asymmetry": 0.05}, "F1": {"Vzz_1e21_V_per_m2": 7.94, "asymmetry": 0.29}, "F2": {"Vzz_1e21_V_per_m2": 8.18, "asymmetry": 0.13}}}, "ground_state": {"method": "r²SCAN+U", "program": "dft", "energy_above_hull_meV_per_atom": 6, "magnetic_order": "antiferromagnetic"}, "notes_on_the_results": {"notes": ["The remaining notes are on the crystal's structure and ground state.", "The crystal's relaxation began in space group Pm-3m with 5 atoms in the primitive cell, and didn't keep that symmetry.", "The crystal lies 6 meV per atom above another structure of this formula, one built by analogy in space group I4/mcm.", "The electrons with a U may settle in several states, and this is the lowest that a search found in this cell."]}, "run_times": {"this_property": ["r²SCAN+U single point with electric field gradients (10 atoms, 300 k-points, spin-polarised): 34 s on 4 vCPUs (AMD EPYC)."]}}